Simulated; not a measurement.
{"formula": "MoNiAs2", "space_group": "P6_3/mmc", "property": "electric field gradients and quadrupole couplings", "method": {"name": "r²SCAN", "program": "our DFT code", "known_error": "In our tests on 74 crystals, 83 quadrupole couplings of various elements lay typically 10% from the measured ones, and within 25% four times in five, though small ones can be far off."}, "notes": ["The gradients are for atoms at rest. Vzz is the tensor's principal value of largest size. A coupling is the size of eQVzz/h, for the isotope's tabulated quadrupole moment Q (Stone, IAEA, INDC(NDS)-0833, 2021).", "The gradient at Ni is less sure than the known error says. In our repeats of gradients over 0.3 × 10²¹ V/m² that passed our other checks, our DFT code's and VASP's sizes differed by over a quarter at 17 of 48 sites of Ni and 12 of 44 of Ir, against 4% of all others."], "caution": "Some of these results are doubtful; see the notes after them.", "values": {"sites": {"Mo": {"Vzz_1e21_V_per_m2": -1.61, "asymmetry": 0.0, "isotope": "95Mo", "quadrupole_coupling_size_MHz": 0.856, "highest_NQR_line_MHz": 0.257}, "Ni": {"Vzz_1e21_V_per_m2": -1.4, "asymmetry": 0.0, "isotope": "61Ni", "quadrupole_coupling_size_MHz": 5.5, "highest_NQR_line_MHz": 2.75}, "As": {"Vzz_1e21_V_per_m2": 2.61, "asymmetry": 0.0, "Vzz_axis": "along c", "isotope": "75As", "quadrupole_coupling_size_MHz": 19.6, "highest_NQR_line_MHz": 9.82}}}, "structure": {"cell": {"a": 3.482, "c": 11.556}, "sites": [["Mo", "2b", 0, 0, 0.25], ["Ni", "2a", 0, 0, 0], ["As", "4f", "1/3", "2/3", 0.1128]], "relaxed_in": "r²SCAN", "starting_structure": "a calculated one, made by putting other elements into a structure from the Materials Project or the Crystallography Open Database and relaxing it with the learned potential PET-OMat"}, "ground_state": {"method": "r²SCAN", "program": "our DFT code", "energy_above_hull_meV_per_atom": 0, "magnetic_order": "none"}, "notes_on_the_results": {"notes": ["By Löwdin's projections, As's p orbital along the axis of Vzz holds 1.20 electrons, and the two across it 1.21 each on average. These counts move charge from anions to cations, so they compare only between sites with like neighbours, and to about 0.03 electron. In our tests an imbalance of under 0.2 electron followed the gradient poorly.", "At Mo and Ni, a coarser mesh of k-points may change the gradient by up to a quarter, or by 0.04 × 10²¹ V/m² where it is small."]}, "run_times": {"this_property": ["Our DFT code, r²SCAN single point with electric field gradients (8 atoms, 3,703 k-points): 13 s on 16 vCPUs (AMD EPYC).", "Our DFT code, r²SCAN single point with electric field gradients (8 atoms, 1,944 k-points): 28 s on 4 vCPUs (AMD EPYC).", "Our DFT code, r²SCAN single point (8 atoms, 980 k-points): 20 s on 4 vCPUs (AMD EPYC).", "Together these used 6.7 vCPU-minutes."]}}